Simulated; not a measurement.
{"formula": "C2H14F4N2O2V", "space_group": "P-1", "property": "Bader charges", "method": {"name": "r²SCAN+U+rVV10 (U = 1 eV on V), with Bader's analysis of the density", "program": "our DFT code", "known_error": "In our tests on over 100 crystals, our DFT code's and VASP's mean charges of an element differed by 0.01 e in the median, and by about 0.3 e at most, in perchlorates, where our DFT code's match a calculation with all the electrons."}, "notes": ["Sites are numbered by element in the order of the structure's list, and are given only where an element's atoms differ by 0.05 e or more.", "A Bader charge is not an oxidation state: in a salt it's usually smaller, and in an alloy it also counts how the atoms share the space.", "Our own script averages the atoms' charges, and gives any maximum of the density on a bond between two like atoms of a non-metal or metalloid to those atoms.", "The remaining notes are on the crystal's structure and ground state.", "r²SCAN+U+rVV10 can choose the wrong magnetic order, or give one to a crystal that really has none.", "A U can give moments to a compound with one d electron that really has none, as it does the metal SrVO₃, and VO₂, whose ions really pair."], "caution": "The crystal's structure or ground state is in some doubt; see the notes after the results.", "structure": {"cell": {"a": 6.875, "b": 7.689, "c": 7.846, "alpha": 111.1, "beta": 90.63, "gamma": 90.76}, "sites": [["N", "2i", 0.2217, 0.3167, 0.0391], ["N", "2i", 0.2575, 0.7928, 0.3989], ["H", "2i", 0.1274, 0.7196, 0.3586], ["H", "2i", 0.145, 0.3772, 0.4252], ["H", "2i", 0.1672, 0.0693, 0.537], ["H", "2i", 0.156, 0.0374, 0.8755], ["H", "2i", 0.1284, 0.3199, 0.1413], ["H", "2i", 0.1486, 0.3661, 0.9506], ["H", "2i", 0.1593, 0.9922, 0.2933], ["H", "2i", 0.3009, 0.7822, 0.5208], ["H", "2i", 0.3858, 0.1257, 0.8352], ["H", "2i", 0.3583, 0.7208, 0.3041], ["H", "2i", 0.3528, 0.0685, 0.0329], ["H", "2i", 0.3399, 0.4042, 0.0946], ["H", "2i", 0.3747, 0.3727, 0.4175], ["H", "2i", 0.3843, 0.0492, 0.412], ["V", "2i", 0.2555, 0.6072, 0.7828], ["C", "2i", 0.2404, 0.9888, 0.4117], ["C", "2i", 0.2831, 0.1232, 0.9385], ["O", "2i", 0.239, 0.7209, 0.9983], ["O", "2i", 0.2644, 0.4483, 0.4777], ["F", "2i", 0.0473, 0.7283, 0.6985], ["F", "2i", 0.0698, 0.4066, 0.7604], ["F", "2i", 0.4406, 0.7555, 0.7067], ["F", "2i", 0.4638, 0.4444, 0.7891]], "relaxed_in": "r²SCAN+U+rVV10 (U = 1 eV on V)", "starting_structure": "a measured one from the Crystallography Open Database"}, "values": {"mean_charges_e": {"N": -1.16, "H": 0.34, "V": 2.22, "C": 0.28, "O": -1.08, "F": -0.77}, "charges_of_unlike_sites_e": {"H1": 0.52, "H2": 0.64, "H3": 0.06, "H4": 0.07, "H5": 0.49, "H6": 0.52, "H7": 0.09, "H8": 0.51, "H9": 0.06, "H10": 0.52, "H11": 0.09, "H12": 0.51, "H13": 0.64, "H14": 0.06, "O1": -0.89, "O2": -1.28}, "mean_basin_volumes_Å3": {"N": 12.2, "H": 3.8, "V": 7.1, "C": 9.4, "O": 16.4, "F": 14.3}}, "ground_state": {"method": "r²SCAN+U+rVV10", "program": "our DFT code", "energy_above_hull_meV_per_atom": 61, "magnetic_order": "ferromagnetic", "kind_of_order_is_decided_in_this_method": false}, "notes_on_the_results": {"notes": ["The remaining notes are on the crystal's structure and ground state.", "Its volume ends 6% smaller than in the measured structure from which it began. The calculation leaves out thermal and zero-point expansion.", "The magnetic order is undecided, since the lowest states are too close to rank with confidence.", "The gap depends on the order: in r²SCAN+U+rVV10 and on the same k-points, another state, with opposed spins and no net moment, has a gap that is 0.07 eV wider."]}, "run_times": {"this_property": ["Our DFT code, r²SCAN+U+rVV10 single point with Bader charges (50 atoms, 120 k-points, spin-polarised): 92 s on 16 vCPUs (AMD EPYC)."]}}